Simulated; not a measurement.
{"material": "amorphous SiO₂/largely crystalline HfO₂ with an oxide layer of 75% Ga and 25% Y", "family": "dipole layers between amorphous silica and largely crystalline hafnia", "design": {"dopant": "Ga", "codopant": "Y", "share": 25}, "added_cations_1e14_per_cm2": {"Ga": 5.44, "Y": 1.81}, "method": "Learned potentials made this structure. NEP89 quenched the two films, and PET-MAD relaxed them, and then, with every mass set to 25 u, melted the middle of the stack at 5000 K, held it at 3200 K for 4.5 ps, cooled it to 1400 K in 9 ps and then to 100 K, and relaxed it. r²SCAN at 500 eV (PAW, Γ point, dipole correction) then relaxed it for up to 12 steps, towards 0.12 eV/Å. Atoms tagged 0 stayed where the potentials put them, and those tagged 2 moved as one body. The undoped stacks' and crystalline oxides' values were calculated beforehand in the DFT code, with the same PAW files. A threshold shift is the vacuum step of a blank, which is the same stack with a layer of HfO₂, less this stack's.", "check_against_measurements": "This method missed its check: for six elements, differences between mean shifts were 0.32 V off, where 0.25 was allowed and predicting no change gives 0.44. That supports a large change's direction, and not its size. The other quantities are unchecked. No measured shift was compared for Ga. Measured with Y alone, in other stacks: −0.14 V for 0.1 nm of its oxide, and −0.22 V for 0.7 nm (Zheng et al., IEEE Transactions on Electron Devices, 2022).", "limits": "There is no silicon channel, gate metal or fixed charge, and the layer was put at the interface by hand. The potentials have no explicit long-range electrostatics. PET-MAD's energies favour large dipoles more than r²SCAN's do, so it probably exaggerates differences between layers. The slab's free faces can set its gap. The melt's height is fixed by an assumed volume for each oxide, which the added thickness mostly repeats.", "note": "This is one small glass. Its step scatters from glass to glass by 0.6 to 1.2 V, depending on the layer, so only the mean of many is a prediction. A state's shares are as the DFT code divides it among the atoms, and another division would give other shares.", "zero_of_the_shifts": "The blank only adds HfO₂ to HfO₂, which should shift nothing, yet its vacuum step lies 0.26 ± 0.05 V from that of the stack with no layer, for an unknown cause. So the zero of these shifts is unsure by about that much, and those from the blank were mostly more negative than the measured ones. This layer's mean shift is negative from the blank and positive from the stack with no layer, so the calculation doesn't show which way it moves a threshold.", "threshold_shift_of_all_cells_V": {"mean": -0.03, "standard_error": 0.063, "cells": 128, "mean_from_the_stack_with_no_layer": 0.234}, "r2SCAN": {"vacuum_step_hafnia_less_silica_eV": -2.161, "slab_gap_eV": 3.064, "highest_filled_state_shares": {"Si": 0.0, "O": 0.94, "Hf": 0.01, "Y": 0.02, "Ga": 0.03}, "lowest_empty_state_shares": {"Si": 0.0, "O": 0.39, "Hf": 0.61, "Y": 0.0, "Ga": 0.0}, "threshold_shift_V": 1.2, "largest_force_left_eV_per_angstrom": 0.065, "dopants": {"Ga": {"effective_coordination_number": 4.13, "oxygen_bond_angstrom": 1.872, "share_of_its_oxygens_on_Si": 0.27, "share_of_its_oxygens_on_Hf": 0.68}, "Y": {"effective_coordination_number": 5.07, "oxygen_bond_angstrom": 2.262, "share_of_its_oxygens_on_Si": 0.27, "share_of_its_oxygens_on_Hf": 0.64}}, "Si_O_Si_bridges": 44, "oxygens_on_one_Si": 8, "O_O_bonds": 0}, "structure_from_the_learned_potentials": {"cell_angstrom": [10.5, 10.5, 29.0], "elements": "Si O Si O O Si Si O Si O O O O Si O Si O O O O Si O Si O O Si Si Si O O O O Si O O Si O O O Si O O O Si O Si O O O O O O O Si Si O O O O O O O Si Si Si O Si O O Si O O Hf Hf Hf Hf Hf O O O Hf Hf O Hf Hf O O O O O O Hf O O O O O O Hf Hf O Hf O O O O O O Hf O O O Hf O Hf O Hf Hf O O O O O Hf O Hf O O O O O Hf Hf O Hf Hf O O O O O O O O O Y O O Ga O Ga Ga O O Y Ga O Ga O O Ga O O O", "tags": "11110010100100000000010111100001010100101010001010110011000111111111001122212222211122112112121211111212111212122212112122121212122112212111212211111111111111111111", "positions_angstrom": [[7.008, 4.773, 9.171], [5.165, 0.966, 13.887], [2.574, 1.685, 10.839], [8.505, 8.594, 11.293], [0.617, 8.298, 5.886], [5.634, 7.336, 8.567], [6.47, 4.233, 11.365], [6.863, 6.361, 9.016], [9.845, 7.731, 10.981], [8.092, 10.269, 7.962], [0.619, 5.64, 6.022], [5.167, 8.06, 9.916], [3.835, 1.949, 5.396], [0.667, 4.243, 6.852], [4.625, 6.351, 7.741], [8.202, 0.136, 6.368], [4.425, 3.103, 7.637], [7.179, 9.641, 5.556], [0.771, 4.534, 8.45], [8.822, 2.155, 8.597], [4.677, 1.736, 8.476], [5.658, 4.161, 9.905], [8.435, 2.931, 7.23], [2.801, 8.977, 9.896], [9.572, 5.144, 14.401], [4.469, 5.947, 12.644], [3.936, 0.188, 13.171], [1.352, 7.004, 6.482], [7.817, 1.752, 6.245], [5.42, 7.312, 5.394], [9.778, 3.491, 6.53], [9.906, 6.531, 9.871], [3.579, 0.453, 6.039], [6.454, 2.949, 12.268], [2.006, 3.444, 6.419], [3.989, 8.5, 10.927], [9.753, 10.49, 5.888], [1.272, 7.04, 8.116], [3.756, 7.208, 11.881], [5.799, 8.831, 5.961], [4.428, 9.667, 11.971], [2.869, 7.014, 5.934], [2.922, 1.169, 12.345], [7.788, 0.97, 9.011], [6.238, 1.427, 8.8], [0.658, 9.84, 6.384], [7.902, 4.502, 10.54], [2.009, 0.063, 5.829], [1.844, 3.122, 11.005], [0.725, 9.852, 7.993], [7.914, 0.53, 10.534], [10.194, 7.081, 12.42], [3.978, 0.544, 7.617], [3.627, 3.347, 6.242], [2.098, 4.591, 11.604], [1.516, 0.728, 10.063], [5.976, 8.555, 7.554], [4.214, 4.76, 5.643], [7.401, 4.099, 7.753], [4.533, 6.123, 14.215], [0.351, 8.856, 10.424], [3.901, 1.791, 9.905], [0.169, 6.036, 13.532], [0.803, 5.955, 9.239], [8.52, 10.165, 11.756], [6.003, 5.587, 12.148], [1.374, 9.715, 9.528], [1.103, 4.92, 12.842], [4.566, 9.791, 5.478], [4.319, 6.324, 6.138], [9.871, 0.37, 12.253], [1.832, 5.719, 10.452], [6.901, 4.387, 22.074], [9.489, 2.633, 23.172], [4.238, 9.636, 23.165], [0.198, 5.52, 16.323], [9.491, 9.633, 23.17], [8.342, 0.887, 23.598], [5.492, 6.134, 21.589], [2.77, 6.136, 21.785], [1.655, 4.386, 22.076], [5.259, 6.284, 19.51], [3.003, 8.099, 16.559], [0.071, 2.701, 19.514], [9.488, 6.132, 23.172], [5.532, 4.389, 23.549], [0.957, 6.706, 17.823], [1.391, 2.531, 18.061], [0.282, 7.888, 23.538], [1.398, 4.478, 19.846], [0.765, 6.854, 14.822], [1.655, 7.887, 22.068], [1.437, 7.908, 19.908], [8.34, 4.386, 23.6], [9.567, 9.472, 14.632], [0.281, 4.382, 23.546], [9.231, 9.499, 17.838], [1.447, 9.932, 17.853], [7.627, 9.438, 15.043], [2.697, 1.012, 18.384], [3.912, 2.914, 18.336], [6.904, 7.881, 22.07], [6.464, 6.211, 17.885], [2.768, 2.638, 21.788], [6.688, 0.806, 19.881], [4.24, 10.434, 17.504], [9.369, 7.875, 19.734], [0.243, 2.628, 21.59], [7.871, 0.632, 18.014], [8.022, 6.132, 21.778], [6.626, 7.842, 19.936], [5.489, 2.644, 21.589], [6.905, 0.886, 22.07], [2.768, 9.637, 21.777], [0.14, 9.622, 19.372], [5.531, 0.888, 23.537], [5.491, 2.501, 19.474], [5.238, 9.695, 19.423], [8.342, 7.879, 23.598], [0.837, 0.878, 15.122], [8.017, 2.638, 21.784], [3.091, 7.89, 23.595], [9.449, 1.061, 19.246], [4.238, 2.638, 23.175], [4.121, 8.051, 19.314], [1.652, 0.886, 22.071], [7.889, 7.727, 16.099], [3.091, 0.885, 23.596], [9.43, 3.792, 16.718], [0.24, 9.637, 21.585], [5.532, 7.887, 23.541], [7.987, 7.878, 18.174], [7.796, 4.456, 17.872], [3.091, 4.39, 23.606], [4.24, 6.137, 23.174], [10.449, 6.178, 19.504], [5.491, 9.632, 21.582], [9.272, 4.256, 19.453], [4.124, 0.86, 19.851], [6.298, 4.415, 19.814], [0.247, 6.132, 21.591], [3.571, 5.74, 18.547], [0.282, 0.881, 23.544], [8.014, 9.634, 21.788], [7.118, 4.552, 15.876], [1.124, 9.32, 15.562], [5.696, 8.692, 15.222], [3.602, 4.656, 12.156], [6.785, 1.569, 13.333], [8.47, 2.168, 14.08], [4.193, 9.38, 15.948], [9.958, 0.811, 14.024], [3.178, 9.91, 14.432], [1.823, 4.595, 16.529], [6.0, 6.494, 15.638], [2.538, 4.194, 18.155], [7.008, 2.559, 18.063], [8.544, 3.701, 15.05], [9.106, 6.119, 17.824], [1.398, 0.838, 20.007], [2.63, 7.483, 18.265], [6.666, 9.488, 18.021], [7.442, 10.298, 13.025], [7.626, 0.582, 16.061]]}, "structure_after_r2SCAN": {"cell_angstrom": [10.5, 10.5, 29.0], "elements": "Si O Si O O Si Si O Si O O O O Si O Si O O O O Si O Si O O Si Si Si O O O O Si O O Si O O O Si O O O Si O Si O O O O O O O Si Si O O O O O O O Si Si Si O Si O O Si O O Hf Hf Hf Hf Hf O O O Hf Hf O Hf Hf O O O O O O Hf O O O O O O Hf Hf O Hf O O O O O O Hf O O O Hf O Hf O Hf Hf O O O O O Hf O Hf O O O O O Hf Hf O Hf Hf O O O O O O O O O Y O O Ga O Ga Ga O O Y Ga O Ga O O Ga O O O", "tags": "11110010100100000000010111100001010100101010001010110011000111111111001122212222211122112112121211111212111212122212112122121212122112212111212211111111111111111111", "positions_angstrom": [[6.984, 4.769, 9.175], [5.096, 0.845, 13.821], [2.533, 1.662, 10.792], [8.389, 8.543, 11.061], [0.617, 8.298, 5.886], [5.634, 7.336, 8.567], [6.386, 4.22, 11.369], [6.863, 6.361, 9.016], [9.733, 7.672, 10.828], [8.092, 10.269, 7.962], [0.619, 5.64, 6.022], [5.158, 8.035, 9.919], [3.835, 1.949, 5.396], [0.667, 4.243, 6.852], [4.625, 6.351, 7.741], [8.202, 0.136, 6.368], [4.425, 3.103, 7.637], [7.179, 9.641, 5.556], [0.771, 4.534, 8.45], [8.822, 2.155, 8.597], [4.677, 1.736, 8.476], [5.606, 4.188, 9.897], [8.435, 2.931, 7.23], [2.766, 8.891, 9.817], [9.402, 5.02, 14.183], [4.32, 5.885, 12.594], [3.836, 0.141, 13.086], [1.352, 7.004, 6.482], [7.817, 1.752, 6.245], [5.42, 7.312, 5.394], [9.778, 3.491, 6.53], [9.801, 6.482, 9.72], [3.579, 0.453, 6.039], [6.337, 2.94, 12.288], [2.006, 3.444, 6.419], [3.933, 8.453, 10.868], [9.753, 10.49, 5.888], [1.272, 7.04, 8.116], [3.681, 7.18, 11.84], [5.799, 8.831, 5.961], [4.329, 9.659, 11.87], [2.869, 7.014, 5.934], [2.862, 1.197, 12.318], [7.788, 0.97, 9.011], [6.238, 1.427, 8.8], [0.658, 9.84, 6.384], [7.835, 4.488, 10.578], [2.009, 0.063, 5.829], [1.757, 3.082, 10.884], [0.725, 9.852, 7.993], [7.871, 0.566, 10.539], [9.989, 6.983, 12.27], [3.978, 0.544, 7.617], [3.627, 3.347, 6.242], [2.004, 4.539, 11.501], [1.501, 0.647, 10.076], [5.976, 8.555, 7.554], [4.214, 4.76, 5.643], [7.401, 4.099, 7.753], [4.249, 6.0, 14.17], [0.325, 8.759, 10.376], [3.883, 1.776, 9.898], [0.0, 5.936, 13.352], [0.756, 5.957, 9.197], [8.45, 10.064, 11.652], [5.906, 5.552, 12.217], [1.35, 9.651, 9.506], [0.999, 4.843, 12.733], [4.566, 9.791, 5.478], [4.319, 6.324, 6.138], [9.839, 0.157, 12.165], [1.746, 5.744, 10.438], [6.779, 4.201, 21.793], [9.367, 2.448, 22.892], [4.116, 9.45, 22.884], [0.079, 5.334, 16.088], [9.369, 9.448, 22.889], [8.22, 0.702, 23.317], [5.37, 5.949, 21.308], [2.648, 5.95, 21.504], [1.533, 4.201, 21.795], [5.151, 6.094, 19.224], [2.866, 7.904, 16.334], [-0.036, 2.509, 19.232], [9.366, 5.947, 22.891], [5.41, 4.204, 23.268], [0.841, 6.496, 17.586], [1.29, 2.348, 17.784], [0.16, 7.703, 23.258], [1.284, 4.282, 19.578], [0.587, 6.742, 14.65], [1.533, 7.701, 21.788], [1.333, 7.722, 19.644], [8.218, 4.201, 23.319], [9.434, 9.312, 14.478], [0.159, 4.196, 23.265], [9.116, 9.31, 17.579], [1.337, 9.741, 17.615], [7.497, 9.285, 14.852], [2.59, 0.826, 18.11], [3.812, 2.726, 18.053], [6.782, 7.696, 21.789], [6.342, 6.014, 17.59], [2.646, 2.453, 21.508], [6.566, 0.608, 19.609], [4.138, 10.216, 17.265], [9.262, 7.684, 19.466], [0.121, 2.443, 21.309], [7.759, 0.448, 17.769], [7.9, 5.947, 21.498], [6.513, 7.647, 19.654], [5.367, 2.459, 21.308], [6.783, 0.701, 21.79], [2.646, 9.452, 21.496], [0.022, 9.437, 19.102], [5.409, 0.702, 23.256], [5.374, 2.313, 19.196], [5.116, 9.507, 19.131], [8.22, 7.694, 23.317], [0.718, 0.696, 15.04], [7.895, 2.453, 21.503], [2.969, 7.705, 23.315], [9.345, 0.868, 18.99], [4.116, 2.452, 22.894], [4.018, 7.854, 19.056], [1.53, 0.701, 21.79], [7.794, 7.528, 15.844], [2.969, 0.699, 23.315], [9.332, 3.599, 16.479], [0.118, 9.452, 21.304], [5.41, 7.701, 23.26], [7.878, 7.687, 17.901], [7.671, 4.262, 17.616], [2.969, 4.204, 23.325], [4.118, 5.951, 22.894], [10.318, 5.972, 19.244], [5.369, 9.447, 21.301], [9.158, 4.058, 19.194], [4.008, 0.679, 19.582], [6.189, 4.23, 19.54], [0.125, 5.946, 21.311], [3.446, 5.534, 18.318], [0.16, 0.696, 23.263], [7.892, 9.448, 21.507], [7.008, 4.316, 15.634], [1.007, 9.117, 15.367], [5.588, 8.482, 14.976], [3.518, 4.597, 12.024], [6.687, 1.447, 13.196], [8.421, 1.995, 13.852], [4.083, 9.14, 15.717], [9.859, 0.647, 13.92], [3.055, 9.799, 14.279], [1.715, 4.421, 16.244], [5.954, 6.261, 15.328], [2.434, 3.998, 17.856], [6.898, 2.368, 17.817], [8.461, 3.523, 14.807], [8.983, 5.921, 17.574], [1.293, 0.668, 19.73], [2.514, 7.274, 18.029], [6.561, 9.299, 17.732], [7.336, 10.158, 12.885], [7.521, 0.459, 15.828]]}, "run_times": ["melt and quench of 2 cells with the learned potential PET-MAD, 64 runs (164 atoms): 2,656 to 9,174 s each on 4 vCPUs (AMD EPYC, Intel Xeon).", "r²SCAN relaxation, 128 runs (164 atoms): 116 to 869 s each on 16 vCPUs (AMD EPYC, Intel Xeon).", "HSE06 single point, 4 runs (164 atoms): 796 to 1,583 s each on 16 vCPUs (Intel Xeon)."]}